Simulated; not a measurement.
{"formula": "Cs3NaU3Se8", "space_group": "R-3m", "property": "effective masses", "method": {"name": "r²SCAN+rVV10 without spin–orbit coupling or phonons, as the bare bands' conductivity masses, averaged over each edge's carriers at 300 K", "program": "The DFT code and BoltzTraP2 26.3.1"}, "notes": ["A carrier's mass is the harmonic mean over directions.", "The distance to the next band is the least at one k-point, among the states within 0.1 eV of the edge.", "A density-of-states mass is that of one band with both spins which would hold as many carriers.", "Spin–orbit coupling splits a degenerate valence top, and can make the holes' density-of-states mass lighter.", "The moments are held in their order, which a real crystal may have lost at 300 K. Another order, even of nearly the same energy, can halve or double a heavy mass.", "Values are capped at 50 mₑ. A heavier mass is only rough, and the interpolation's noise can make it far too light.", "In reality an actinide's 5f bands are much changed by spin–orbit coupling and by correlation, which are left out, so the figures for any edge that is made of them are only a rough guide.", "Coordinates of k are in the reciprocal axes of the conventional cell.", "The remaining notes are on the crystal's structure and ground state.", "A partly filled 5f shell has several states in r²SCAN, and a calculation can end in one that is up to 0.1 eV per atom above the lowest, with another gap and another ranking of the magnetic orders.", "The ground state's moments on uranium are the spins alone, without the orbital moments that spin–orbit coupling brings. The real moments on uranium, and their order, may be quite different, or they may vanish.", "r²SCAN puts the filled 5f levels of uranium too high and the empty ones too low, so the real gap may be much wider than r²SCAN's.", "r²SCAN+rVV10 can choose the wrong magnetic order, or give one to a crystal that really has none."], "caution": "Some of these results are doubtful; see the notes after them.", "values": {"electron_mass_mₑ": 4.6, "electron_masses_by_direction_mₑ": {"in the ab plane": 3.1, "along c": "over 50"}, "electron_density_of_states_mass_mₑ": 6.3, "effective_density_of_conduction_states_at_300_K_per_cm3": 4e+20, "conduction_bottom_at": "near k = (0.32, 0.32, 0)", "distance_to_the_next_conduction_band_of_its_spin_eV": 0.02, "distance_to_the_conduction_bottom_of_the_other_spin_eV": 0.99, "hole_mass_mₑ": 6.6, "hole_masses_by_direction_mₑ": {"in the ab plane": 4.5, "along c": "over 50"}, "hole_density_of_states_mass_mₑ": 6.1, "effective_density_of_valence_states_at_300_K_per_cm3": 3.8e+20, "valence_top_at": "Γ", "distance_to_the_next_valence_band_of_its_spin_eV": 0.0, "distance_to_the_valence_top_of_the_other_spin_eV": 1.02}, "structure": {"cell": {"a": 8.464, "c": 24.908}, "sites": [["Cs", "9d", 0.5, 0, 0.5], ["Na", "3a", 0, 0, 0], ["U", "9e", 0.5, 0, 0], ["Se", "6c", 0, 0, 0.2706], ["Se", "18h", 0.1558, 0.8442, 0.6051]], "relaxed_in": "r²SCAN+rVV10", "starting_structure": "a calculated one from the Alexandria database"}, "ground_state": {"method": "r²SCAN+rVV10", "program": "dft", "energy_above_hull_meV_per_atom": 17, "magnetic_order": "ferromagnetic", "kind_of_order_is_decided_in_this_method": false}, "notes_on_the_results": {"notes": ["Electrons, whose edge lies at a point near k = (0.32, 0.32, 0): 3.06 mₑ in the ab plane and 550 along c, with a harmonic mean of 4.57. Their density-of-states mass, that of one band with both spins which would hold as many carriers as all their valleys do, is 6.29 mₑ. At the edge's own wavevector, the next band of its spin lies 0.13 eV higher. Among the states within 0.1 eV of the edge, that vertical distance falls to about 0.02 eV. The other spin's edge lies about 0.99 eV higher.", "Holes, whose edge lies at Γ: 4.46 mₑ in the ab plane and 420 along c, with a harmonic mean of 6.65. Their density-of-states mass, that of one band with both spins which would hold as many carriers as all their valleys do, is 6.14 mₑ. Two bands of one spin meet at the edge, to within 5 meV. The other spin's edge lies about 1.02 eV lower.", "HSE06 puts the conduction bottom near k = (0.25, 0.25, 0), so the electrons' masses may differ from these.", "The gap of these bands, 0.51 eV, is well under HSE06's, 2.25, so their edges may be other states than the real ones, or have other shapes.", "The remaining notes are on the crystal's structure and ground state.", "The magnetic order is undecided, since the lowest states are too close to rank with confidence."], "on_the_method": {"known_error": "We have no test on magnets or on bands as narrow as its electrons' and holes', whose masses depend strongly on the functional, and whose real carriers often hop as small polarons."}}, "run_times": {"this_property": ["r²SCAN+rVV10 single point with band energies, 6 runs (15 atoms, 98 k-points, spin-polarised): from 16 s (bands at 1 k-point) to 85 s (bands at 320 k-points) on 16 vCPUs (AMD EPYC), summing to 4.8 min.", "BoltzTraP2, band interpolation and Boltzmann transport (15 atoms, 10 bands, 349 irreducible k-points): 3 s on 4 vCPUs (AMD EPYC).", "Together these used 76 vCPU-minutes."]}}